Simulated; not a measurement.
{"formula": "YMg2Sn2", "space_group": "P4/mmm", "property": "electric field gradients and quadrupole couplings", "method": {"name": "r²SCAN", "program": "dft", "known_error": "In our tests on 74 crystals, 83 quadrupole couplings of various elements lay typically 10% from the measured ones, and within 25% four times in five, though small ones can be far off."}, "notes": ["The gradients are for atoms at rest. Vzz is the tensor's principal value of largest size. A coupling is the size of eQVzz/h, for the isotope's tabulated quadrupole moment Q (Stone, IAEA, INDC(NDS)-0833, 2021).", "Spin–orbit coupling is left out, which can move the gradients at and beside Sn. In our tests it moved some heavy elements' by next to nothing, and Bi's in Bi₂Se₃ by over half."], "caution": "Some of these results are doubtful; see the notes after them.", "structure": {"cell": {"a": 4.389, "c": 6.552}, "sites": [["Y", "1a", 0, 0, 0], ["Mg", "2e", 0, 0.5, 0.5], ["Sn", "2h", 0.5, 0.5, 0.2105]], "relaxed_in": "r²SCAN", "starting_structure": "a guess, made by putting other elements into a structure that a learned potential had relaxed, and scaling its cell"}, "values": {"sites": {"Y": {"Vzz_1e21_V_per_m2": 1.92, "asymmetry": 0.0}, "Mg": {"Vzz_1e21_V_per_m2": -0.51, "asymmetry": 0.8, "Vzz_axis": "at right angles to c", "isotope": "25Mg", "quadrupole_coupling_size_MHz": 2.47, "highest_NQR_line_MHz": 0.675}, "Sn": {"Vzz_1e21_V_per_m2": 10.6, "asymmetry": 0.0}}}, "ground_state": {"method": "r²SCAN", "program": "dft", "energy_above_hull_meV_per_atom": 146, "magnetic_order": "none"}, "notes_on_the_results": {"notes": ["At Y and Sn, a coarser mesh of k-points may change the gradient by up to a quarter, or by 0.04 × 10²¹ V/m² where it is small.", "Where the asymmetry is near 1, Vzz's sign and axis say little."]}, "run_times": {"this_property": ["r²SCAN single point with electric field gradients, 2 runs (5 atoms): 14 s (1,400 k-points) and 28 s (3,042 k-points) on 4 vCPUs (AMD EPYC)."]}}